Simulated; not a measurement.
{"property": "adsorption energy", "adsorbate": "H2O", "adsorbate_name": "water", "adsorbate_formula": "H2O", "surface": "dried amorphous SiO₂, with strained, exposed Si and 1.4 free OH per nm²", "series": ["Adsorption of the hydrides of C, N, O and F on dried amorphous SiO₂, with strained, exposed Si and 1.4 free OH per nm², changing the element", "Adsorption of water and the alcohols, ROH, on dried amorphous SiO₂, with strained, exposed Si and 1.4 free OH per nm², changing the group R", "Adsorption of OHx on dried amorphous SiO₂, with strained, exposed Si and 1.4 free OH per nm², changing the number of H", "Adsorption of oxidants on dried amorphous SiO₂, with strained, exposed Si and 1.4 free OH per nm², changing the oxidant", "Adsorption of H2O on amorphous SiO₂, changing how the surface is ended"], "definition": "The energy of the slab with one adsorbate, less those of the relaxed clean slab and the free adsorbate, so that a negative one means binding. It has no zero-point, thermal or spin–orbit term.", "method": "Plane-wave PAW DFT, with a dipole correction and Gaussian smearing of 0.01 eV, extrapolated to none. r²SCAN+rVV10 relaxed the slabs at a cutoff of 570 eV with the Γ point. rev-vdW-DF2, RPBE-D3, HSE06-D3 and ωB97M-V are self-consistent single points on those structures, at 510 eV (570 for ωB97M-V). D3 is the dftd3 library's, with zero damping for RPBE and Becke–Johnson damping for HSE06. The free adsorbate is in a box, at Γ. The DFT code's cutoffs are the middle of a smooth edge, and its single points have its search for lower electronic states. The slab's runs have no spin, and that with the adsorbate was tested for a magnetic state.", "slab": "The slab was cut from a glass that the learned potential PET-MAD-S 1.6 quenched from the melt, and that r²SCAN+rVV10 relaxed to zero stress. Its lower part is held, and the cut bonds there are capped with H or OH. That potential chose which silanols to condense, and annealed the top, and r²SCAN+rVV10 then chose among several forms. Its cell has 58 O, 29 Si and 8 H, and one adsorbate on one side, which is 0.69 per nm².", "search": "The learned potential PET-MAD with D3 proposed poses from 80 starts and 24 further moves, and a second search proposed other sites for a product. DFT took a few steps in 13 trials, and went on to relax 5. The search was for the whole molecule, and didn't look for its reactions, whose products may lie much lower. Starts were put in contact, so a barrier may lie between the gas and a structure here.", "known_errors": "Against 14 measured energies of small molecules on hydroxylated silica, r²SCAN+rVV10 failed our check. It missed them by 0.51 eV on average (95% of their mean), mostly binding too strongly, and changes between like cases by 0.30 eV (326%). The other methods' errors in the energies were 83% in rev-vdW-DF2, 78% in RPBE-D3, 101% in HSE06-D3 and 93% in ωB97M-V. All but one of those cases set a powder against the best site of a small patch of glass, which has deep hollows and strained Si. They leave out additions across a Si–O bond, by a rule made after the first results. On quartz, the one crystal, r²SCAN+rVV10's error was 5%. In 76 adsorptions of molecules on silicon and, less often, its oxide and nitride, mostly weak ones, the mean differences from our values corrected to CCSD(T) were 8% (0.05 eV) for r²SCAN+rVV10, 10% for rev-vdW-DF2, 12% for ωB97M-V, 15% for RPBE-D3 and 17% for HSE06-D3. In 70 random cases, two searches that were at least as thorough as this one differed by over 0.05 eV in five (by up to 1.2 eV, or about 50%), and in a sixth only one of them found a minimum with the molecule whole. So a lower structure is missed in a few per cent or more. In 25 cases, 1.3 to 2 times the area moved the energy by 0.02 eV on average (1%), and 0.19 at most. In 27 cases on nine crystalline faces, a slab half as thick again moved it by 0.01 eV on average (1%) and 0.08 at most, but on rutile TiO₂(110) the thickness moved it by up to 0.3 eV (12%). ", "notes": ["This is one patch of 1.5 nm² of one glass, whose sites differ from each other and from other patches'. It has strained small rings, and hollows about 5 Å deep. Its two silanols are a vicinal pair, with no hydrogen bond. One top Si is strongly flattened, and may be unusually reactive.", "The energies here count from a higher, metastable form."], "lower_product_from_another_start": {"about": "So in r²SCAN+rVV10 the whole adsorbate is at best metastable. The barrier to this wasn't calculated and may be high, and other products may lie lower.", "binding": "It is split into OH (bonded to the surface's Si) and H (bonded to the surface's O). Within the adsorbate 1 O–H bond opened. Within the slab 1 Si–O bond opened."}, "in_r²SCAN+rVV10": {"geometry": {"about": "A bond here is a distance within 0.4 Å of the sum of two covalent radii, or 0.3 Å with H.", "binding": "Its O is bonded to 1 Si of the surface. It donates 1 hydrogen bond.", "bonds_to_the_surface": {"adsorbate O (which had bonds to 2 H) to surface Si (which had bonds to 4 O)": {"ang": [1.81], "bond_index_ICOBI": [0.49]}}, "hydrogen_bonds_ang": [{"adsorbate O–H···O": 1.65}], "height_of_its_lowest_O_over_the_outermost_O_ang": 0.33, "its_most_changed_bonds_free_and_adsorbed_ang": {"O–H": [[0.96, 1.007], [0.96, 0.968]]}, "angles_free_and_adsorbed_deg": {"at its bonded O": [[104.4], [114.5]]}, "largest_move_in_the_slab_but_for_H_ang": {"O": 0.89}, "shortest_distance_to_its_periodic_images_ang": 10.74}, "parts_of_the_energy_eV": {"straining_the_slab": 1.33, "straining_the_adsorbate": 0.13, "joining_the_two_in_those_shapes": -2.59}, "rVV10's_term_within_the_whole_eV": -0.11, "bader_charges_e": {"net_on_the_adsorbate's_atoms": 0.0, "at_its_closest_bonds_before_and_after": {"adsorbate O (which had bonds to 2 H)": [-1.14, -1.34], "surface Si (which had bonds to 4 O)": [3.33, 3.34]}}, "dipole_of_the_free_adsorbate_debye": 1.84, "shift_of_the_vacuum_level_on_adsorption_eV": -0.44, "vibrations": {"about": "Harmonic and unscaled. The slab is fixed but for atoms bonded to the adsorbate (unless 6.5 or more times as heavy as their partner), so some modes are partly the slab's. The zero-point change is with all of it fixed. The adsorbed list has only modes with over 12% of their kinetic energy on the adsorbate. Modes against the surface are rough, and those under 100 cm⁻¹ aren't listed.", "free_per_cm": [3914, 3808, 1639], "adsorbed_per_cm": [3744, 2969, 1613, 1044, 784, 669, 626, 563, 487, 376, 321, 147], "change_of_zero_point_energy_on_adsorption_eV": 0.14}, "other_relaxed_structures": [{"binding": "Its O is bonded to 1 Si of the surface.", "closest_bonds": ["adsorbate O (which had bonds to 2 H) to surface Si (which had bonds to 4 O), 1.86 Å"], "energy_from_the_same_zero_eV": -1.08}, {"binding": "No atom of it is within bonding distance of the surface. It donates 1 hydrogen bond and accepts 1 hydrogen bond. Within the slab 1 Si–O bond formed.", "energy_from_the_same_zero_eV": -0.76}], "structure": {"about": "In Å, from the slab's nearest atom, with z along the outward normal.", "cell_ang": [[12.048, 0.0, 0.0], [-0.184, 12.041, 0.0], [0.0, 0.0, 27.0]], "adsorbate": ["O -0.62 -2.49 0.51", "H -1.52 -2.85 0.53", "H -0.57 -1.49 0.45"], "nearest_atoms_of_the_slab": ["O 0.00 0.00 0.00", "Si 0.40 -3.35 -0.71", "O -0.89 -4.58 -0.62", "O 1.45 -1.96 -0.62", "H -0.49 0.80 -0.19", "Si 1.31 -0.40 -0.95", "O -0.10 -2.97 -2.25", "O 1.60 -4.41 -0.21", "O 0.94 -0.03 -2.49", "Si -0.89 -6.04 -1.28", "O 2.60 0.48 -0.50"]}}, "orbital_levels_from_the_vacuum_eV": {"about": "A thin slab's edges differ from a thick crystal's, and may be those of either face. An empty level within 1.2 eV of the vacuum is left out.", "r²SCAN+rVV10": {"clean_slab_over_the_whole_zone": {"highest_filled": -8.0, "lowest_empty": -2.19}, "free_adsorbate": {"highest_filled": -7.59}, "with_the_adsorbate_on_the_mesh": {"highest_filled": -7.25, "lowest_empty": -1.69, "shares_of_those_on_the_adsorbate": [0.0, 0.08]}}, "HSE06": {"clean_slab_over_the_whole_zone": {"highest_filled": -8.93, "lowest_empty": -2.01}, "free_adsorbate": {"highest_filled": -8.68}, "with_the_adsorbate_on_the_mesh": {"highest_filled": -8.18, "lowest_empty": -1.56, "shares_of_those_on_the_adsorbate": [0.0, 0.14]}}}, "runs_below": "They are those on the slab with its adsorbate, and any that ran out of memory. The references' had like inputs, and are left out with their warnings. The first steps were stopped after six on purpose, which the DFT code can call a failure.", "run_times": ["search for poses with the learned potential PET-MAD-S 1.6.0 and D3 (98 atoms): 825 s on 16 vCPUs (AMD EPYC).", "r²SCAN+rVV10 first steps from several poses in the DFT code, 4 runs (98 atoms): 123 to 294 s each on 8 vCPUs (AMD EPYC, Intel Xeon).", "r²SCAN+rVV10 relaxation, 5 runs (98 atoms): 69 to 127 s each on 8 vCPUs (AMD EPYC).", "relaxations with a learned potential, and not DFT (98 atoms): 39 s on one shared H100.", "r²SCAN+rVV10 forces at displaced structures, for vibrations, in the DFT code (98 atoms): 689 s on 8 vCPUs (AMD EPYC).", "r²SCAN+rVV10 single point, 4 runs (98 atoms): 94 to 167 s each on 8 vCPUs (AMD EPYC).", "rev-vdW-DF2 and RPBE single points, 2 runs (98 atoms): 35 to 51 s each on 8 vCPUs (AMD EPYC).", "HSE06 single point, 2 runs (98 atoms): 15 to 17 s each on one H200.", "ωB97M-V single point, 2 runs (98 atoms): 17 to 21 s each on one H200."]}